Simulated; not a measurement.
{"formula": "GdLuO3", "space_group": "Pnma", "property": "band gap", "method": {"name": "HSE06, without phonons or spin–orbit coupling", "program": "dft"}, "notes": ["HSE06 with spin–orbit coupling isn't set up here for magnets.", "The remaining notes are on the crystal's structure and ground state.", "r²SCAN can choose the wrong magnetic order, or give one to a crystal that really has none."], "caution": "The crystal's structure or ground state is in some doubt; see the notes after the results.", "structure": {"cell": {"a": 5.905, "b": 8.263, "c": 5.632}, "sites": [["Gd", "4c", 0.0563, 0.25, 0.4805], ["Lu", "4a", 0, 0, 0], ["O", "4c", 0.4319, 0.25, 0.6406], ["O", "8d", 0.191, 0.5742, 0.6874]], "relaxed_in": "r²SCAN", "starting_structure": "a calculated one from the Materials Project"}, "values": {"band_gap_eV": 6.08, "gap_type": "direct", "valence_top_at": "Γ", "conduction_bottom_at": "Γ", "least_direct_gap_eV": 6.08, "band_gap_with_spin_orbit_eV": null}, "ground_state": {"method": "r²SCAN", "program": "dft", "energy_above_hull_meV_per_atom": 46, "band_gap_eV": 4.31, "magnetic_order": "antiferromagnetic"}, "notes_on_the_results": {"notes": ["The remaining notes are on the crystal's structure and ground state.", "Another structure of this formula, one built by analogy with a form of GdErO₃, in space group C2, lies 35 meV per atom below the crystal."], "on_the_method": {"known_error": "In our tests on 19 crystals other than halides to which it gave over 6 eV, HSE06 missed the measured gap, mostly an edge of absorption, by 0.65 eV on average, and was usually too narrow."}}, "run_times": {"this_property": ["HSE06 single point with band energies (20 atoms, 24 k-points, bands at 1 k-point, spin-polarised): 61 s on 16 vCPUs (AMD EPYC)."]}}